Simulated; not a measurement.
{"formula": "Sc12CuIn3", "space_group": "P4/mmm", "property": "relaxed structure and formation energy", "method": {"name": "r²SCAN", "program": "dft", "known_error": "On alloys and other crystals with few anions or none in our tests, it missed measured formation enthalpies by 0.05 eV per atom and volumes by 1.5% on average. Its competing phases and elements may have used any of our builds. Put on one zero, their energies agreed within 0.13 meV per atom in nine of ten, but about one magnetic run in fifty ended in another state."}, "notes": ["A learned potential took the relaxation's first steps, and DFT finished it. No distortion of lower symmetry was looked for, except any that an order of spins or orbitals brings, so the crystal may be unstable against one.", "The hull is built from a list of measured and predicted phases of these elements, in the same method. Most of those were relaxed by a learned potential and then loosely by DFT, which in a few left the potential's cell as it was.", "In our tests the cohesive energies of 22 transition metals missed by 0.4 eV per atom on average, and a compound carries its elements' errors in proportion.", "The states at the Fermi level are averaged over about 0.1 eV.", "A label such as Sc1 counts that element's sites, in the structure's order.", "The formation energy is relative to hcp Sc (ferromagnetic in r²SCAN, unlike the real metal; the moments lower that metal by about 40 meV per Sc atom), fcc Cu and tetragonal In.", "Our list of phases has no other structure of this formula, so none was compared.", "r²SCAN can give a metal moments that are too large, or that the real one lacks, and can choose the wrong order."], "caution": "Some of these results are doubtful; see the notes after them.", "values": {"formation_energy_eV_per_atom": -0.254, "energy_above_hull_meV_per_atom": 71, "cohesive_energy_eV_per_atom": 3.97, "band_gap_eV": 0.0, "states_at_fermi_level_per_eV_per_atom": 0.74, "unenhanced_sommerfeld_coefficient_mJ_per_K2_per_mol_of_atoms": 1.75, "density_g_per_cm3": 4.38, "volume_Å3_per_atom": 22.45, "magnetic_order": "ferromagnetic", "kind_of_order_is_decided_in_this_method": false, "net_moment_μB_per_formula_unit": 5.88, "dimensions_of_bonding": 3, "is_polar": false, "nearest_neighbours_Å": {"Sc–Cu": 3.03, "Sc–Sc": 3.03, "Sc–In": 3.19}, "neighbours": {"Sc1": "8 Sc at 3.03 Å and 4 Cu at 3.19 Å [cuboctahedron]", "Sc2, Sc3 and Sc5": "4 In at 3.19 to 3.20 Å and 8 Sc at 3.19 to 3.21 Å [cuboctahedron]", "Sc4": "8 Sc (2 at 3.03, 4 at 3.19 and 2 at 3.20 Å), 2 Cu at 3.03 Å and 2 In at 3.20 Å [cuboctahedron]", "Cu": "12 Sc (8 at 3.03 and 4 at 3.19 Å) [cuboctahedron]", "In1 and In2": "12 Sc at 3.19 to 3.20 Å [cuboctahedron]"}, "lowest_mixture_of_other_formulas": [{"formula": "Sc3In", "space_group": "P6_3/mmc", "share_of_atoms": 0.75, "formation_energy_eV_per_atom": -0.382, "structure_is_from": "the Materials Project"}, {"formula": "Sc2Cu", "space_group": "Pnma", "share_of_atoms": 0.188, "formation_energy_eV_per_atom": -0.205, "structure_is_by_analogy": true}, {"formula": "Sc", "share_of_atoms": 0.062}], "energy_above_that_mixture_meV_per_atom": 71}, "structure": {"cell": {"a": 4.506, "c": 17.692}, "sites": [["Sc", "1a", 0, 0, 0], ["Sc", "1b", 0, 0, 0.5], ["Sc", "2g", 0, 0, 0.2427], ["Sc", "4i", 0, 0.5, 0.1143], ["Sc", "4i", 0, 0.5, 0.3718], ["Cu", "1c", 0.5, 0.5, 0], ["In", "1d", 0.5, 0.5, 0.5], ["In", "2h", 0.5, 0.5, 0.2431]], "relaxed_in": "r²SCAN", "before_relaxation": {"source": "a calculated one from the Alexandria database", "space_group": "P4/mmm", "cell": {"a": 4.51, "c": 17.773}, "sites": [["Sc", "1a", 0, 0, 0], ["Sc", "1b", 0, 0, 0.5], ["Sc", "2g", 0, 0, 0.2433], ["Sc", "4i", 0, 0.5, 0.1145], ["Sc", "4i", 0, 0.5, 0.3721], ["Cu", "1c", 0.5, 0.5, 0], ["In", "1d", 0.5, 0.5, 0.5], ["In", "2h", 0.5, 0.5, 0.2437]]}}, "notes_on_the_results": {"notes": ["The magnetic order is undecided, since the lowest states are too close to rank with confidence."]}, "run_times": {"relaxation_and_ground_state": ["The learned potential PET-MAD, first guess at the structure, which DFT may not use (16 atoms): 11 s on 4 vCPUs (Intel Xeon).", "r²SCAN single point, 20 runs (16 atoms): from 29 s (100 k-points, spin-polarised, light settings) to 3.4 min (98 k-points, spin-polarised, light settings) on 4 vCPUs, summing to 27 min.", "r²SCAN single point, 66 runs (spin-polarised): from 11 s (16 atoms, 128 k-points, light settings) to 4.4 min (32 atoms, 392 k-points) on 16 vCPUs, summing to 51 min.", "r²SCAN relaxation, 4 runs (spin-polarised): from 24 s (16 atoms, 128 k-points, 5 steps) to 3.8 min (32 atoms, 392 k-points, 4 steps) on 16 vCPUs (AMD EPYC), summing to 10 min.", "r²SCAN single point, 2 runs (32 atoms, spin-polarised, light settings): 5.0 min (64 k-points) and 23 min (50 k-points) on 16 vCPUs (AMD EPYC).", "r²SCAN single point with band energies (16 atoms, 784 k-points, bands at 77 k-points, spin-polarised): 47 s on 16 vCPUs (AMD EPYC).", "Together these used 26 vCPU-hours."]}}